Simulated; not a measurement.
{"formula": "C5H11N3S", "space_group": "P2_1/c", "property": "Bader charges", "method": {"name": "r²SCAN+rVV10, with Bader's analysis of the density", "program": "our DFT code", "known_error": "In our tests on over 100 crystals, our DFT code's and VASP's mean charges of an element differed by 0.01 e in the median, and by about 0.3 e at most, in perchlorates, where our DFT code's match a calculation with all the electrons."}, "notes": ["Sites are numbered by element in the order of the structure's list, and are given only where an element's atoms differ by 0.05 e or more.", "A Bader charge is not an oxidation state: in a salt it's usually smaller, and in an alloy it also counts how the atoms share the space.", "Our own script averages the atoms' charges, and gives any maximum of the density on a bond between two like atoms of a non-metal or metalloid to those atoms.", "The remaining notes are on the crystal's structure and ground state.", "In a crystal of molecules, the gap in r²SCAN+rVV10 was typically 35 to 45% narrower than by G₀W₀ in our tests."], "caution": "The crystal's structure or ground state is in some doubt; see the notes after the results.", "values": {"mean_charges_e": {"C": 0.35, "H": 0.13, "N": -1.01, "S": -0.1}, "charges_of_unlike_sites_e": {"C1": -0.04, "C2": 0.34, "C3": 0.69, "C4": 0.82, "C5": -0.06, "H1": 0.05, "H2": 0.08, "H3": 0.04, "H4": 0.02, "H5": 0.05, "H6": 0.48, "H7": 0.05, "H8": 0.44, "H9": 0.05, "H10": 0.05, "H11": 0.06, "N1": -1.31, "N2": -0.83, "N3": -0.88}, "mean_basin_volumes_Å3": {"C": 8.8, "H": 5.8, "N": 13.2, "S": 31.0}}, "structure": {"cell": {"a": 6.9, "b": 9.598, "c": 11.274, "beta": 106.03}, "sites": [["C", "4e", 0.2276, 0.1852, 0.3341], ["C", "4e", 0.2249, 0.547, 0.3686], ["C", "4e", 0.2469, 0.0968, 0.4452], ["C", "4e", 0.2495, 0.7395, 0.5152], ["C", "4e", 0.27, 0.1655, 0.5674], ["H", "4e", 0.0965, 0.2539, 0.321], ["H", "4e", 0.1449, 0.4884, 0.4231], ["H", "4e", 0.1459, 0.1368, 0.6058], ["H", "4e", 0.1406, 0.537, 0.2716], ["H", "4e", 0.2115, 0.1212, 0.2522], ["H", "4e", 0.2349, 0.7359, 0.8353], ["H", "4e", 0.2701, 0.2214, 0.0587], ["H", "4e", 0.2799, 0.5814, 0.1157], ["H", "4e", 0.3598, 0.2525, 0.3465], ["H", "4e", 0.3763, 0.5036, 0.3824], ["H", "4e", 0.4111, 0.1348, 0.6347], ["N", "4e", 0.2318, 0.6926, 0.4017], ["N", "4e", 0.2406, 0.5359, 0.9286], ["N", "4e", 0.2564, 0.6194, 0.0291], ["S", "4e", 0.2623, 0.6371, 0.6393]], "relaxed_in": "r²SCAN+rVV10", "starting_structure": "a measured one from the Crystallography Open Database"}, "ground_state": {"method": "r²SCAN+rVV10", "program": "our DFT code", "energy_above_hull_meV_per_atom": 174, "magnetic_order": "none"}, "notes_on_the_results": {"notes": ["The remaining notes are on the crystal's structure and ground state.", "Its volume ends 7% smaller than in the measured structure from which it began. The calculation leaves out thermal and zero-point expansion.", "Another structure of this formula, a measured one (COD 4332493) in space group P2_1/c too, made of separate C₅H₁₁N₃S molecules whose atoms are bonded differently, lies 40 meV per atom below the crystal."]}, "run_times": {"this_property": ["Our DFT code, r²SCAN+rVV10 single point with Bader charges (80 atoms, 60 k-points): 36 s on 16 vCPUs (AMD EPYC)."]}}